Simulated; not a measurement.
{"formula": "NbMo", "space_group": "P4/nmm", "property": "orbital make-up of the electronic states", "method": {"name": "r²SCAN, with Löwdin's projections of the states", "program": "our DFT code", "known_error": "In our tests on 61 crystals, our DFT code and VASP agreed within 0.05 eV on a centre and 1 point on a share nine times in ten, but another choice of orbitals often changes a share by 10 to 60% of itself, and typically moves a centre by 0.1 eV, or by 0.3 for an early metal's d and 0.7 for a metal's p."}, "notes": ["Our DFT code projects the states on free atoms' orbitals, made orthogonal by Löwdin's method, and our own script averages over energy, so counts and shares are approximate.", "A shell's centre is the mean energy of the middle 80% of its filled states, over all its element's atoms, and its marks are the means around their 10% and 90% points. Its count includes its share of the bonds, so a formally empty shell has one too.", "Energies are from the Fermi level, and states are counted down to −17 eV. A shell may have gaps between its marks, so its centre is a mean and needn't be a level. Weight in a distant band can pull a mark far out, and the centre too.", "Densities of states are of both spins, and are converged to about 5%, except beside narrow peaks and in dips. Those at the Fermi level are averaged over about 0.1 eV, so beside a steep edge they take in its tail.", "The rest of the states lies in shells that aren't named, such as most elements' outer s, or in no orbital, as between the atoms. Most metals' empty p shells aren't projected on, so their neighbours' counts and shares take in part of that weight."], "structure": {"origin_choice": 2, "cell": {"a": 4.543, "c": 6.457}, "sites": [["Nb", "2a", 0.75, 0.25, 0], ["Nb", "2c", 0.25, 0.25, 0.2575], ["Mo", "2b", 0.75, 0.25, 0.5], ["Mo", "2c", 0.25, 0.25, 0.7453]], "relaxed_in": "r²SCAN", "starting_structure": "a calculated one from the Alexandria database"}, "values": {"filled_shells": {"Nb 4d": {"electrons_per_atom": 4.2, "centre_eV": -2.01, "lower_mark_eV": -3.8, "upper_mark_eV": -0.5}, "Mo 4d": {"electrons_per_atom": 5.2, "centre_eV": -2.24, "lower_mark_eV": -3.9, "upper_mark_eV": -0.7}}, "states_at_the_fermi_level_per_eV_per_atom": 0.57, "mean_states_per_eV_per_atom_in_ranges_from_the_fermi_level": {"−1.5 to 0 eV": 1.2, "−0.3 to 0 eV": 0.68, "0 to 0.3 eV": 0.58, "0 to 1.5 eV": 0.58}, "shares_at_the_fermi_level_percent": {"Nb 4d": 45, "Mo 4d": 36, "the rest": 19}, "states_at_the_fermi_level_per_eV_per_atom_of_its_element": {"Nb 4d": 0.51, "Mo 4d": 0.41}}, "ground_state": {"method": "r²SCAN", "program": "our DFT code", "energy_above_hull_meV_per_atom": 43, "magnetic_order": "none"}, "notes_on_the_results": {"notes": ["Within 1.5 eV of the Fermi level the density of states, per eV and atom and averaged over about 0.1 eV, is highest (1.74) at −0.80 eV. It stays above half of that from −2.53 to −0.28 eV, which reaches beyond those 1.5 eV. Within 1.5 eV of the Fermi level it is lowest (0.40) at +0.70 eV.", "The remaining notes are on the crystal's structure and ground state.", "The crystal lies 43 meV per atom above another structure of this formula, one from OQMD in space group Pm-3m."]}, "run_times": {"this_property": ["Our DFT code, r²SCAN single point with density of states (8 atoms, 384 k-points, 2,250-point k-mesh for the density of states): 25 s on 16 vCPUs (Intel Xeon)."]}}